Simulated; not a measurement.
{"film": "amorphous In–Ga–Zn oxide (In:Ga:Zn = 1:3:6)", "defect": "one H in an oxygen vacancy", "series": "Single H atoms in oxygen vacancies in amorphous In–Ga–Zn oxide (In:Ga:Zn = 1:3:6), from site to site", "method": "Plane-wave PAW DFT in our DFT code, at the one k-point (¼, ¼, ¼) and at the film's own fixed lattice. r²SCAN found the structures, with the middle of a smooth cutoff at 330 eV in the searches and then at 540 eV. HSE06, DD-PBE0 and HISS are single points at those structures, at 510 eV. DD-PBE0 has 1/ε∞ = 0.288 of exact exchange, by the film's calculated ε∞, and HISS is a double range-separated hybrid. An even number of electrons was relaxed without spin, and then tested for a lower magnetic state in r²SCAN, but in the hybrids only at saddles with a narrow gap. \"HSE06, relaxed\" is no single point, but has each structure converged again in HSE06. At each charge DFT relaxed starting structures about the site, and for a full shell that stayed there a learned potential proposed more. The lowest form at the site was taken, which needn't be the lowest in the cell. Where hops were searched, it then settled, step by step, into any lower minimum that it reaches with its electrons kept, either over less than 0.2 eV or, if that minimum is no hop away, by a way no higher than its lowest hop. Values are for the settled form unless they say otherwise. Only forms with the H on metal were searched, and a hydroxyl beside trapped electrons may lie lower. Further electrons count as the defect's if a metal within 4.2 Å of the H has a good share of them, so their trap may be a new bond beside it. Some starts at −1 moved metals or an O by 1 to 3 Å to make room for one, and how fast such a form arises is unknown. The learned potential followed up only the first round of those starts, and only where that gave a new or lower form. A formation energy has the Fermi level at the conduction edge, counts O from ½O₂ and H from ½H₂ at rest, and has Kumagai and Oba's correction for a charge's images. A level (q/q′) is the Fermi level at which those charges tie. Levels are counted from the same method's conduction edge in the perfect cell, with its atoms at rest, so a negative one is in the gap and a positive one in the band. That edge is at Γ, from a 2×2×2 mesh. Electrons that spread over more than a quarter of the atoms are the band's, and give no value. Atoms' shares and charges, lengths and harmonic wavenumbers are r²SCAN's. A free energy adds the ideal gas and three modes for each atom that comes or goes, and no other change in the film's vibrations or edges. To see whether the glass itself had relaxed, each full shell's form was undone, with any missing O put back in the best of up to 25 holes. A form one hop away wasn't, and may include such a gain. It's the end of one of the lowest few hops, and others may end lower. In, Ga and Zn count as bonded to O within 2.65, 2.35 and 2.5 Å, and to H within 2.45, 2.2 and 2.25. A bond to O is broken or made if it passes that by 0.15 Å on both sides. Coordinates are in Å from the O, the vacant site, the H or the middle of two H.", "film's_making": "The film is modelled by 8 cubic, periodic and stoichiometric cells of 154 atoms, with no surface and no hydrogen of their own. A learned potential cooled each from a melt, at 10 K/ps from 1,900 to 700 K, at no pressure. r²SCAN relaxed the cells to zero pressure, though a cube keeps a shear stress of about 1 GPa, and aged them: it put a vacancy (neutral, and +2) or a proton at each O, or a hydride beside each metal atom, relaxed, undid that and relaxed again, and kept any form that was over 0.04 eV lower with no O–O or metal–metal bond. A wider search can still find lower ones. A sputtered or ALD film isn't made so, and its structure may differ.", "known_errors": "At 34 sites r²SCAN's search was repeated with twice the effort and another seed. Of their 60 forms, 49 kept their energy within 0.05 eV. Seven came out lower, by up to 0.4 eV (about 30% of r²SCAN's gap), and four higher, by up to 0.75. Forms in five compositions were relaxed again in cells eight times as large, in r²SCAN at the lower cutoff and with no new search. Some bare vacancies then gave their electrons to the band, and fell by 0.4 to 1.5 eV (30% of r²SCAN's gap or more), so the small cell can hold forms that a film wouldn't. They were all three neutral ones whose filled level lay within 0.3 eV of the conduction edge, three of 13 from there to 0.7, and seven of nine at +1 within 0.6, but none of 13 deeper forms. With electrons kept at the defect, 39 levels moved by 0.05 eV (root mean square; 4% of that gap), and 81 formation energies by 0.06, but 20 others, in which more than five atoms move over 0.5 Å, by 0.18 (15%). At the same structures, 16 r²SCAN levels differed in VASP by 0.04 eV, and 40 formation energies by 0.07 (root mean squares; 3 and 5% of the gap). From each method's conduction edge, 29 levels lay on average 0.57 eV higher in r²SCAN than in the RPA with G₀W₀'s edge, and 0.40 higher in HSE06 (19 and 14% of G₀W₀'s gap). DD-PBE0's and HISS's differed from the RPA's by 2 and 5% of it (root mean squares), though their gaps are 17% wider. Those tests were made before starts that rearrange the film were added at −1. With about twice the starts, that form's energy then stayed within 0.05 eV at 11 of 16 sites, fell at two, by up to 0.7 eV (about half of r²SCAN's gap), and rose at three, by up to 0.5. In cells eight times as large, 20 forms with two electrons trapped beside one H were relaxed again too. Five of the nine whose filled level lay over r²SCAN's conduction edge or within 0.3 eV of it gave them to the band, but none of 11 deeper ones. With their electrons kept, their levels moved by 0.05 eV (root mean square; 3% of r²SCAN's gap). ", "lab_check": "We found no measured thermodynamic level or formation energy of this defect in an amorphous film, so those and their trends with composition are unchecked. In crystalline ZnO, r²SCAN makes H on an O site a shallow donor, as is observed. Five of hydrogen's harmonic wavenumbers in crystalline ZnO and In₂O₃ were 5.3% from measured ones in r²SCAN (root mean square, with the stretches' anharmonicity taken out), which just misses our bar of 5%. This defect's two were 8% low and 5% high. HSE06's gap of amorphous InGaZnO₄ is 21% under measured ones, and DD-PBE0's and HISS's are 8 to 9% over.", "cell": {"atoms": "In7 Ga21 Zn42 O84", "side_Å": 12.43, "film's_density_g/cm³": 5.44}, "site": "cell 6, site 73 (Ga2Zn2), an O that was chosen at random, apart from its cell's others", "that_O_in_the_perfect_film": {"its_metals_(and_how_many_O_each_has)": "Ga at 1.87 Å (4 O), Ga at 1.95 Å (4 O), Zn at 1.99 Å (4 O), Zn at 2.33 Å (5 O)", "Bader_charge_e": -1.33, "electron's_potential_energy_over_the_mean_at_O_eV": -0.64, "atoms_within_3.5_Å_xyz": "O 0.00 0.00 0.00; Ga 1.79 -0.11 -0.52; Ga -1.28 -1.00 -1.08; Zn -0.46 -0.12 1.93; Zn -0.86 1.91 -1.02; O -1.64 0.49 -2.05; O -0.03 -2.07 -2.07; O 2.38 -1.82 -0.28; O 2.79 1.15 0.33; O 1.28 -0.09 2.81; O 2.09 0.32 -2.35; O -2.30 0.52 2.16; O -2.51 -1.98 -0.24; O 1.07 2.84 -1.34; O -0.70 -1.95 2.65; O -1.76 2.83 0.47; Ga 1.27 -3.05 -1.11"}, "cell's_gap_eV": {"r²SCAN": 1.45, "HSE06": 2.62, "DD-PBE0": 3.69, "HISS": 3.51, "HSE06, relaxed": 2.67}, "calculated_static_permittivity_in_the_correction": 11.7, "charges": [{"charge": "+1", "starting_structures": "28", "hydrogen_is": "H on metal", "hydrogen": [{"nearest_O_Å": 2.59, "its_metals": "Ga at 1.61 Å (3 O), Zn at 2.08 Å (4 O)", "Bader_charge_e": -0.45}], "from_the_chosen_site_Å": 0.44, "film's_change": {"furthest_move": "O by 1.13 Å", "move_over_0.5_Å": "2 O", "bonds_broken": "1 Zn–O", "bonds_made": "1 Ga–O and 1 Zn–O"}, "atoms_within_3.5_Å_xyz": "H 0.00 0.00 0.00; Ga 1.50 -0.29 -0.50; Zn -0.96 -0.55 1.76; Zn -1.19 1.76 -1.01; O -1.55 0.24 -2.06; O -2.16 -1.53 0.33; Ga -1.85 -1.42 -1.41; O 2.59 0.93 0.31; O 0.83 -0.33 2.65; O 2.01 -2.04 -0.23; O 1.83 0.09 -2.34; O 0.73 2.60 -1.33; O -0.34 -2.38 -2.06; Ga 1.94 2.65 0.12; O -2.10 2.55 0.51; Zn 2.67 0.31 2.18", "H's_wavenumbers_cm⁻¹": [1680, 748, 673], "formation_energy_eV": {"r²SCAN": 3.59, "HSE06": 3.7, "DD-PBE0": 4.18, "HISS": 4.31, "HSE06, relaxed": 3.72}, "of_which_the_images'_correction_in_r²SCAN_eV": 0.13, "to_add_for_a_free_energy_eV": {"for its O, against 0.2 bar of O₂": {"100 °C": -0.39}, "for its H, against 0.05 bar of H₂": {"100 °C": 0.31}, "note": "Those two gases can't be in equilibrium together. In H₂, water sets a far lower potential for O, which wasn't calculated."}}, {"charge": "0", "starting_structures": "12, of which 5 gave electrons to the conduction band", "hydrogen_is": "H on metal", "hydrogen": [{"nearest_O_Å": 2.65, "its_metals": "Zn at 1.62 Å (3 O), Zn at 1.89 Å (4 O)", "Bader_charge_e": -0.44}], "trapped_electrons": {"of_the_highest_filled_level": "Ga with 3 O has 27% (and gains 0.45 e), Zn with 3 O has 14% (and gains 0.19 e)", "closest_of_those_metals": "Ga–Zn at 2.62 Å, against 3.52 in the perfect film"}, "from_the_chosen_site_Å": 0.6, "film's_change": {"furthest_move": "Ga by 1.23 Å", "move_over_0.5_Å": "2 Ga", "bonds_made": "1 Ga–O"}, "trapped_electrons'_Kohn–Sham_level_eV": {"r²SCAN": -0.31, "HSE06": -0.97, "DD-PBE0": -1.95, "HISS": -1.6, "HSE06, relaxed": -0.94}, "formation_energy_eV": {"r²SCAN": 4.72, "HSE06": 4.75, "DD-PBE0": 4.8, "HISS": 5.11, "HSE06, relaxed": 4.74}}, {"charge": "−1", "starting_structures": "62, of which 26 gave electrons to the conduction band, 4 went to another place or bonding and 1 trapped their charge elsewhere in the film", "hydrogen_is": "H on metal", "hydrogen": [{"nearest_O_Å": 2.688, "its_metals": "Zn at 1.61 Å (3 O), Zn at 1.87 Å (4 O)", "Bader_charge_e": -0.43}], "trapped_electrons": {"of_the_highest_filled_level": "Ga with 3 O has 23% (and gains 0.72 e), Zn with 3 O has 20% (and gains 0.44 e)", "closest_of_those_metals": "Ga–Zn at 2.37 Å, against 3.52 in the perfect film"}, "from_the_chosen_site_Å": 0.63, "film's_change": {"furthest_move": "Ga by 1.25 Å", "move_over_0.5_Å": "2 Ga, 2 O and 1 In", "bonds_broken": "1 In–O", "bonds_made": "1 In–O and 1 Ga–O"}, "atoms_within_3.5_Å_xyz": "H 0.00 0.00 0.00; Zn -0.28 -0.58 1.48; Zn -0.63 1.27 -1.21; O -1.59 -0.13 -2.16; O -1.60 2.33 0.20; O -2.17 0.01 1.92; O 1.57 -0.01 -2.47; O 1.42 -0.60 2.53; Ga -1.63 -1.90 -1.80; O 3.09 0.63 -0.07; O 1.24 2.47 -1.62; O -0.55 -2.38 2.30; O 2.47 -2.27 -0.52; Ga 2.48 2.34 -0.23; Ga 3.04 -0.68 -1.43; Ga -2.20 1.87 1.90", "H's_wavenumbers_cm⁻¹": [1598, 766, 509], "trapped_electrons'_Kohn–Sham_level_eV": {"r²SCAN": -0.18, "HSE06": -0.84, "DD-PBE0": -1.79, "HISS": -1.38, "HSE06, relaxed": -0.87}, "formation_energy_eV": {"r²SCAN": 4.88, "HSE06": 4.64, "DD-PBE0": 4.27, "HISS": 4.76, "HSE06, relaxed": 4.61}, "of_which_the_images'_correction_in_r²SCAN_eV": 0.11, "to_add_for_a_free_energy_eV": {"for its O, against 0.2 bar of O₂": {"100 °C": -0.39}, "for its H, against 0.05 bar of H₂": {"100 °C": 0.29}, "note": "Those two gases can't be in equilibrium together. In H₂, water sets a far lower potential for O, which wasn't calculated."}}], "level_(+1/−1)_from_the_conduction_edge_eV": {"r²SCAN": 0.64, "HSE06": 0.47, "DD-PBE0": 0.05, "HISS": 0.22, "HSE06, relaxed": 0.44}, "stable_charge_at_the_conduction_edge,_before_any_hop": {"r²SCAN": "+1", "HSE06": "+1", "DD-PBE0": "+1", "HISS": "+1", "HSE06, relaxed": "+1"}, "those_methods_agree_on_it": true, "formation_energy_of_this_site's_vacancy_with_no_H,_before_any_settling_elsewhere,_by_charge_eV": {"+2": {"r²SCAN": 3.68, "HSE06": 4.04, "DD-PBE0": 5.0, "HISS": 5.06, "HSE06, relaxed": 4.09}, "0": {"r²SCAN": 4.17, "HSE06": 4.0, "DD-PBE0": 4.08, "HISS": 4.46, "HSE06, relaxed": 4.0}}, "energy_of_filling_it_from_H₂,_for_each_H,_with_electrons_at_the_conduction_edge_eV": {"from charge 0 to +1": {"r²SCAN": -0.58, "HSE06": -0.3, "DD-PBE0": 0.1, "HISS": -0.14, "HSE06, relaxed": -0.28}, "from charge +2 to +1": {"r²SCAN": -0.08, "HSE06": -0.34, "DD-PBE0": -0.82, "HISS": -0.74, "HSE06, relaxed": -0.37}}, "notes": ["At charge 0, in r²SCAN, the highest filled level lies over the conduction edge or within 0.6 eV of it, so in a larger cell the band may take its electrons.", "At charge 0, the program warns of unconfirmed_state in r²SCAN, HSE06, DD-PBE0 and HISS.", "At charge −1, in r²SCAN, the highest filled level lies over the conduction edge or within 0.3 eV of it, so in a larger cell the band may take its electrons."], "note_on_the_runs": "A run of rough relaxations has up to four, with the time of all and the steps of the longest.", "run_times": ["rough r²SCAN relaxations of a search, in our DFT code, 14 runs (154 atoms): 48 to 487 s each on 8 vCPUs (AMD EPYC).", "relaxations with a learned potential, and not DFT, 2 runs (154 atoms): 3 to 8 s each on one shared H100.", "rough r²SCAN relaxations of a search, in our DFT code, 32 runs (154 atoms): 145 to 1,542 s each on 4 vCPUs (AMD EPYC, Intel Xeon).", "r²SCAN relaxation and single point, in our DFT code, 5 runs (154 atoms): 178 to 1,701 s each on 8 vCPUs (AMD EPYC, Intel Xeon).", "single points in HSE06, DD-PBE0, HISS, with the search for lower states, in our DFT code, 2 runs (154 atoms): 40 to 46 s each on one H200.", "HSE06 relaxation and single point, in our DFT code, 2 runs (154 atoms): 21 to 23 s each on one H200.", "r²SCAN force constants by finite differences, in our DFT code, 3 runs (154 atoms): 269 to 575 s each on 8 vCPUs (AMD EPYC, Intel Xeon).", "single points in HSE06, DD-PBE0, HISS, with the search for lower states, in our DFT code, 2 runs (154 atoms): 39 to 201 s each on one H100.", "HSE06 relaxation and single point, in our DFT code, 2 runs (154 atoms): 22 to 84 s each on one H100.", "the molecule O₂ in each method, in our DFT code (2 atoms): 270 s on 8 vCPUs (AMD EPYC).", "the molecule H₂ in each method, in our DFT code (2 atoms): 46 s on one H200.", "single points in r²SCAN, HSE06, DD-PBE0, HISS, with the search for lower states, in our DFT code (154 atoms): 112 s on one H200.", "single points in HSE06, with the search for lower states, in our DFT code (154 atoms): 38 s on one H200."]}